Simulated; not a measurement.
{"formula": "In3GaN4", "space_group": "Cm", "property": "surface energy and band edges", "of": {"face": "(0 0 1)", "terminations": ["half a plane of In, with In at 0.49 Å and N at 1.01 Å beneath it as cut", "half a plane of In, with N at 1.29 Å beneath it as cut"]}, "method": {"name": "r²SCAN on a slab, with HSE06 for the band edges that are marked so", "program": "dft", "known_error": "In our tests on ten faces, ionisation energies were on average 0.4 eV off in HSE06 and 0.8 in r²SCAN, and up to 1.1 and 1.7 too low (MgO), and seven faces' affinities 0.3 and 0.4 eV off on average, and up to 0.9 and 1.2; the surface energy is untested."}, "notes": ["The band edges given are the crystal's own.", "The surface stress is rough: in our test on one face of a metal, it went from 0.8 to 1.9 N/m with the mesh and the thickness.", "The cut leaves half of one plane on each side, and a face that ends in a whole plane can have very different values.", "The cut breaks 13.7 In–N (2.13 to 2.20 Å) bonds per nm², for the two new faces together.", "The slab's two sides differ, so its energy and stress are their means, and any pair of numbers is in the order of the terminations.", "The slab is bare and stoichiometric. A learned potential (PET-OMat) chose its cut and starting positions, from which r²SCAN relaxed it, with its middle held. A reconstruction may have been missed."], "caution": "Some of these results are doubtful; see the notes after them.", "structure": {"cell": {"a": 12.681, "b": 3.449, "c": 5.992, "beta": 117.93}, "sites": [["In", "2a", 0, 0, 0], ["In", "2a", 0.2441, 0, 0.9068], ["In", "2a", 0.4888, 0, 0.4893], ["Ga", "2a", 0.7457, 0, 0.4176], ["N", "2a", 0.1947, 0, 0.2137], ["N", "2a", 0.4337, 0, 0.0975], ["N", "2a", 0.6827, 0, 0.6624], ["N", "2a", 0.9213, 0, 0.5933]], "relaxed_in": "r²SCAN", "starting_structure": "an ordered model of a disordered alloy, made by putting other elements into a structure from the Materials Project or the Crystallography Open Database and relaxing it with the learned potential PET-OMat", "slab": {"atoms": 64, "thickness_A": 21.2, "surface_cell": {"a": 6.57, "b": 6.9, "gamma": 105.2}}}, "values": {"mean_surface_energy_J_per_m2": 2.18, "ionisation_energy_eV": [4.69, 5.02], "electron_affinity_eV": [4.36, 4.7], "ionisation_energy_hse06_eV": [4.88, 5.32], "electron_affinity_hse06_eV": [3.87, 4.31], "work_function_eV": [4.56, 4.89], "mean_tensile_surface_stress_averaged_over_directions_N_per_m": 0.0, "outer_atoms_move_out_from_slab_middle_A": [{"In": 0.02}, {"In": -0.64}]}, "ground_state": {"method": "r²SCAN", "program": "dft", "energy_above_hull_meV_per_atom": 47, "magnetic_order": "none"}, "notes_on_the_results": {"notes": ["The slab has no gap, because its faces have states of their own or charge passes between them. Moments or a larger reconstruction could open a gap and lower the energy.", "HSE06 was run on a mesh that is coarse for a slab with no gap, so its band edges are less sure.", "Another cut of this face, which the learned potential puts about as low or lower, wasn't calculated to the end or failed a check.", "The remaining notes are on the crystal's structure and ground state.", "Another structure of this formula, one from the Materials Project in space group P6_3mc, lies 26 meV per atom below the crystal.", "In r²SCAN, a gap as narrow as this crystal's is often half the real one, or less."]}, "run_times": {"this_property": ["The learned potential PET-OMat, first guess at the structure, which DFT may not use (8 atoms): 6 s on 4 vCPUs (AMD EPYC).", "The learned potential PET-OMat, screening and relaxations of candidate slabs, 4 runs (at most 128 atoms): from 57 s (1 face) to 4.7 min (14 faces) on 16 vCPUs, summing to 7.8 min.", "r²SCAN single point, 27 runs: from 13 s (16 atoms, 150 k-points) to 4.1 min (64 atoms, 72 k-points, cell with vacuum) on 16 vCPUs (AMD EPYC), summing to 33 min.", "r²SCAN single point, 6 runs: from 19 s (8 atoms, 270 k-points) to 63 s (32 atoms, 25 k-points, cell with vacuum) on 4 vCPUs, summing to 2.9 min.", "r²SCAN relaxation in a fixed cell (32 atoms, 16 k-points, cell with vacuum, 4 steps): 99 s on 4 vCPUs (Intel Xeon 6975P-C).", "r²SCAN relaxation in a fixed cell, 7 runs (cell with vacuum): from 24 s (24 atoms, 28 k-points, 5 steps) to 3.3 min (64 atoms, 36 k-points, 6 steps) on 16 vCPUs (AMD EPYC), summing to 9.0 min.", "r²SCAN single point with band energies (48 atoms, 25 k-points, bands at 20 k-points, cell with vacuum): 62 s on 16 vCPUs (AMD EPYC).", "r²SCAN single point with band energies, 2 runs (8 atoms, bands at 1 k-point): 8 s (135 k-points) and 8 s (225 k-points) on 4 vCPUs (AMD EPYC).", "HSE06 single point (8 atoms, 135 k-points): 16 s on 16 vCPUs (AMD EPYC).", "HSE06 single point, 3 runs (cell with vacuum): from 7.2 min (32 atoms, 9 k-points) to 42 min (48 atoms, 12 k-points) on 16 vCPUs (AMD EPYC), summing to 64 min.", "Together these used 31 vCPU-hours.", "These runs were for 6 cuts of its faces together."]}}